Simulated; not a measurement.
{"guest": "B", "face": "CoSi₂(111)", "about": "B on the face and between the atoms under it. That bears on whether it gathers at the face of a growing film of CoSi2, or is buried in it. The face was cut from the crystal with a = 5.35 Å, with Si outermost. ", "coverage": "1 B atom in the cell, or 2.0 on each nm²", "method": "Plane-wave PAW DFT in VASP 6.6.1, with its usual datasets at 450 eV. rev-vdW-DF2 made the structures, from the proposals of the learned potential PET-MAD. RPBE, BEEF-vdW and r²SCAN+rVV10 are single points on those, with all lengths scaled to each one's own lattice. The face is an ideal one, in a small cell with no other defect, and energies are electronic unless they say otherwise. The slab is Co16Si32, 10.7 Å thick with its lowest 12 atoms held, in a cell of 0.50 nm² by 24.3 Å. Its k-mesh is 3×3 for structures and 5×5 for energies, which are extrapolated from a Gaussian smearing of 0.2 eV, and have a dipole correction. The slab's runs have no spin, and each state was tested for a magnet from one start in rev-vdW-DF2. Against rev-vdW-DF2's, lengths are +0.7% in RPBE, +0.2% in BEEF-vdW, -0.7% in r²SCAN+rVV10. A depth is measured from the surface that a ball of radius 4 Å traces as it rolls over the film's nuclei. An atom is on the face where that is negative, shallow down to 2.58 Å, and deep from there to 5.16 Å.", "search": "PET-MAD relaxed 82 starts of the atom, on the face and under it, and found 11 minima that leave the other atoms on their sites. DFT relaxed the lowest few of each zone, and also started in up to three shallow holes where PET-MAD has no minimum. A zone's state is the lowest that ended there. Any structure in which whole planes of the film had slid was set aside, even if lower, since these values are for the unfaulted film. PET-MAD then tried 53 bands between near minima, and 48 pushes of the atom. A top is the highest saddle that DFT converged on the lowest route that was found between two states, and was followed down on both sides. A route may begin at any site on the face whose depth is less than −0.8 Å, since moves along the face are taken to be easier. A lower state or route may exist, and a hop this near the face needn't have the bulk's barrier. Last, as a test, each buried state with a film atom over 0.6 Å off its clean site was shaken at random, by about 0.08 Å an atom, and relaxed again. One such shake can miss an unstable state.", "known_errors": ["Our check against measurements, mostly quoted ones, had only lone atoms in pure metals, with no halogen and only two on a lattice site. It added the interstitials' zero-point energies. For the deepest H's energy against the enthalpy of solution in the bulk, in 14 cases (H), rev-vdW-DF2 was off by a mean 0.11 eV (24% of their mean size), and by 21% in the changes between them, which met our mark. The first figure is 42% in RPBE, 52% in BEEF-vdW and 23% in r²SCAN+rVV10. For the face's state against the deepest, beside the enthalpy of segregation, in 15 cases (C, S, Si and H), rev-vdW-DF2 was off by a mean 0.29 eV (23% of their mean size), and by 56% in the changes between them, which missed our mark. The first figure is 25% in RPBE, 25% in BEEF-vdW and 30% in r²SCAN+rVV10. Those on a lattice site were off by 0.70 eV (50%) and 0.75 eV (79%), against measurements that we had marked beforehand as weak.", "For the barriers against measured ones, most of which are of diffusion in the bulk and were set beside the inner hop's, in 15 cases (C, H, N and O), rev-vdW-DF2 was off by a mean 0.24 eV (18% of their mean size), and by 34% in the changes between them, which missed our mark. The first figure is 17% in RPBE, 19% in BEEF-vdW and 19% in r²SCAN+rVV10.", "In random samples, the differences between a case's states and tops moved by a mean 0.01 eV (1% of their mean size) and at most 0.10 eV, in 174 cases, with two more k-points each way in rev-vdW-DF2. Lone atoms' formation energies then moved by a mean 0.01 eV (1% of their mean size) and at most 0.14 eV, in 171 cases. The Bader charges' grid wasn't tested.", "Our DFT code, a second code with its own datasets, differed on the energies between states and tops by a mean 0.02 eV (1% of their mean size) and at most 0.14 eV, in 122 cases, and in r²SCAN+rVV10 by a mean 0.02 eV (1% of their mean size) and at most 0.15 eV, in 122 cases. It didn't repeat the formation energies.", "On lattice sites, a larger slab moved those differences in rev-vdW-DF2 by a mean 0.11 eV (13% of their mean size) and at most 0.53 eV, in 18 cases, and the formation energies by a mean 0.09 eV (5% of their mean size) and at most 0.59 eV, in 20 cases.", "Between the atoms, a larger slab moved those differences in rev-vdW-DF2 by a mean 0.08 eV (4% of their mean size) and at most 0.37 eV, in 9 cases, and the formation energies by a mean 0.05 eV (4% of their mean size) and at most 0.20 eV, in 9 cases.", "With three times the starts, on the same potential, 1 of 119 states and 1 of 15 tops were new or over 0.05 eV lower."], "states": {"on the face": {"formation_energy_eV": {"from": "BH3 less 3/2 H2, in the gas", "rev-vdW-DF2": -0.05, "RPBE": 0.11, "BEEF-vdW": 0.06, "r²SCAN+rVV10": -0.22, "range": "0.33 eV, 300% of their mean size", "signs": "differ"}, "in_rev-vdW-DF2": {"depth_Å": -0.7, "height_over_the_clean_face's_outermost_atoms_Å": 0.24, "nearest_neighbours_Å": {"Si": [1.97, 2.22, 2.22, 2.22], "Co": [2.24, 2.24, 2.24]}, "bader_charge_e": -0.8, "largest_move_of_a_film_atom_Å": 0.27, "strain_energy_of_the_film_without_its_guests_on_the_structures_mesh_eV": 0.65, "wavenumbers_cm-1": "314 322 560", "it_and_its_neighbours_Å": "B 0.00 0.00 0.24; Si 0.00 0.00 -1.74; Si -1.92 1.11 0.15; Si 0.00 -2.22 0.15; Si 1.92 1.11 0.15; Co -1.80 -1.04 -0.58; Co 0.00 2.08 -0.58; Co 1.81 -1.04 -0.58"}}, "shallow": {"formation_energy_eV": {"from": "BH3 less 3/2 H2, in the gas", "rev-vdW-DF2": 0.93, "RPBE": 1.12, "BEEF-vdW": 1.03, "r²SCAN+rVV10": 1.09, "range": "0.19 eV, 18% of their mean size", "signs": "agree"}, "energy_over_that_on_the_face_eV": {"rev-vdW-DF2": 0.98, "RPBE": 1.01, "BEEF-vdW": 0.98, "r²SCAN+rVV10": 1.31, "range": "0.33 eV, 31% of their mean size", "signs": "agree"}, "in_rev-vdW-DF2": {"depth_Å": 1.47, "height_over_the_clean_face's_outermost_atoms_Å": -1.9, "nearest_neighbours_Å": {"Si": [1.9, 2.2, 2.27, 2.27], "Co": [2.02, 2.11, 2.11]}, "bader_charge_e": -0.84, "largest_move_of_a_film_atom_Å": 0.68, "strain_energy_of_the_film_without_its_guests_on_the_structures_mesh_eV": 1.1, "wavenumbers_cm-1": "380 518 654", "it_and_its_neighbours_Å": "B 0.00 0.00 -1.90; Si -1.51 -0.87 -1.14; Co -0.95 -0.55 -3.60; Co -1.10 1.40 -0.77; Co 0.66 -1.65 -0.77; Si 0.87 0.50 0.06; Si 0.95 -1.71 -3.06; Si -1.01 1.68 -3.06"}}, "deep": {"formation_energy_eV": {"from": "BH3 less 3/2 H2, in the gas", "rev-vdW-DF2": 0.97, "RPBE": 1.16, "BEEF-vdW": 1.08, "r²SCAN+rVV10": 1.14, "range": "0.19 eV, 17% of their mean size", "signs": "agree"}, "energy_over_that_on_the_face_eV": {"rev-vdW-DF2": 1.02, "RPBE": 1.06, "BEEF-vdW": 1.03, "r²SCAN+rVV10": 1.36, "range": "0.34 eV, 30% of their mean size", "signs": "agree"}, "in_rev-vdW-DF2": {"depth_Å": 3.94, "height_over_the_clean_face's_outermost_atoms_Å": -4.11, "nearest_neighbours_Å": {"Si": [1.89, 2.28, 2.28, 2.28], "Co": [2.08, 2.08, 2.08]}, "bader_charge_e": -0.83, "largest_move_of_a_film_atom_Å": 0.77, "strain_energy_of_the_film_without_its_guests_on_the_structures_mesh_eV": 1.41, "wavenumbers_cm-1": "417 429 699", "it_and_its_neighbours_Å": "B 0.00 0.00 -4.11; Si 0.00 0.00 -2.22; Co -1.76 1.02 -3.65; Co 0.00 -2.03 -3.65; Co 1.76 1.01 -3.65; Si -1.93 -1.11 -4.57; Si 0.00 2.23 -4.57; Si 1.93 -1.12 -4.57"}}}, "barriers": {"rates": "By transition-state theory for one atom, at kT/h over the highest in free energy of the top and the two states, with no tunnelling or count of equivalent paths. Only that atom vibrates, harmonically and as in rev-vdW-DF2, with modes under 50 cm⁻¹ raised to that. At a top it has the two modes across its own motion.", "°C": [200, 300, 400], "from the face to the shallow state": {"route": "PET-MAD's route has 2 saddles, of which DFT tried the highest 2. DFT tried the tops of 3 routes.", "inward": {"barrier_eV": {"rev-vdW-DF2": 1.35, "RPBE": 1.36, "BEEF-vdW": 1.31, "r²SCAN+rVV10": 1.76, "range": "0.45 eV, 31% of their mean size"}, "rev-vdW-DF2_zero_point_change_to_the_top_eV": 0.0, "rev-vdW-DF2_prefactor_at_300_°C_per_s": "4.5e+12", "log10_rate_constant_per_s": {"rev-vdW-DF2": [-1.7, 0.8, 2.6], "RPBE": [-1.8, 0.7, 2.5], "BEEF-vdW": [-1.4, 1.1, 2.8], "r²SCAN+rVV10": [-6.1, -2.8, -0.5], "range": [4.7, 3.9, 3.3]}}, "outward": {"barrier_eV": {"rev-vdW-DF2": 0.37, "RPBE": 0.35, "BEEF-vdW": 0.34, "r²SCAN+rVV10": 0.45, "range": "0.11 eV, 29% of their mean size"}, "rev-vdW-DF2_zero_point_change_to_the_top_eV": -0.02, "rev-vdW-DF2_prefactor_at_300_°C_per_s": "7.2e+12", "log10_rate_constant_per_s": {"rev-vdW-DF2": [9.2, 9.8, 10.3], "RPBE": [9.4, 10.0, 10.5], "BEEF-vdW": [9.5, 10.1, 10.5], "r²SCAN+rVV10": [8.3, 9.1, 9.7], "range": [1.2, 1.0, 0.8]}}, "top_in_rev-vdW-DF2": {"depth_Å": 1.18, "height_over_the_clean_face's_outermost_atoms_Å": -1.66, "nearest_neighbours_Å": {"Si": [1.91, 2.09, 2.13], "Co": [2.06, 2.12, 2.14]}, "bader_charge_e": -0.99, "largest_move_of_a_film_atom_Å": 0.79, "strain_energy_of_the_film_without_its_guests_on_the_structures_mesh_eV": 2.09, "wavenumbers_cm-1": "533 668", "it_and_its_neighbours_Å": "B 0.00 0.00 -1.66; Si -1.30 -1.34 -1.26; Co -0.66 1.63 -0.58; Si -0.70 1.46 -2.98; Co 0.85 -1.75 -0.80; Si 1.20 0.35 0.06; Co -0.72 -0.79 -3.52"}, "minima_on_its_two_sides_in_rev-vdW-DF2": {"outer": {"is": "on the face", "depth_Å": -0.7, "eV_against_the_top_on_the_structures_mesh": -1.38}, "inner": {"is": "shallow", "depth_Å": 1.47, "eV_against_the_top_on_the_structures_mesh": -0.34}}}, "from the shallow state to the deep state": {"route": "PET-MAD's route has 3 saddles, of which DFT tried the highest 3. DFT tried the tops of 2 routes.", "inward": {"barrier_eV": {"rev-vdW-DF2": 0.65, "RPBE": 0.67, "BEEF-vdW": 0.73, "r²SCAN+rVV10": 0.8, "range": "0.15 eV, 21% of their mean size"}, "rev-vdW-DF2_zero_point_change_to_the_top_eV": -0.01, "rev-vdW-DF2_prefactor_at_300_°C_per_s": "6.5e+12", "log10_rate_constant_per_s": {"rev-vdW-DF2": [6.0, 7.2, 8.1], "RPBE": [5.8, 7.0, 7.9], "BEEF-vdW": [5.1, 6.5, 7.4], "r²SCAN+rVV10": [4.3, 5.8, 6.9], "range": [1.7, 1.4, 1.2]}}, "outward": {"barrier_eV": {"rev-vdW-DF2": 0.61, "RPBE": 0.62, "BEEF-vdW": 0.68, "r²SCAN+rVV10": 0.75, "range": "0.14 eV, 21% of their mean size"}, "rev-vdW-DF2_zero_point_change_to_the_top_eV": -0.01, "rev-vdW-DF2_prefactor_at_300_°C_per_s": "6.3e+12", "log10_rate_constant_per_s": {"rev-vdW-DF2": [6.4, 7.5, 8.3], "RPBE": [6.3, 7.4, 8.2], "BEEF-vdW": [5.6, 6.9, 7.8], "r²SCAN+rVV10": [4.9, 6.3, 7.3], "range": [1.5, 1.2, 1.0]}}, "top_in_rev-vdW-DF2": {"depth_Å": 3.0, "height_over_the_clean_face's_outermost_atoms_Å": -3.21, "nearest_neighbours_Å": {"Co": [1.86, 1.94], "Si": [1.91, 1.91]}, "bader_charge_e": -1.14, "largest_move_of_a_film_atom_Å": 0.66, "strain_energy_of_the_film_without_its_guests_on_the_structures_mesh_eV": 1.65, "wavenumbers_cm-1": "595 780", "it_and_its_neighbours_Å": "B 0.00 0.00 -3.21; Co -0.66 1.67 -3.69; Si -0.82 -0.76 -4.75; Si 1.72 0.55 -2.58; Co 1.15 -1.52 -3.58"}, "minima_on_its_two_sides_in_rev-vdW-DF2": {"outer": {"is": "deep", "depth_Å": 3.08, "eV_against_the_top_on_the_structures_mesh": -0.43}, "inner": {"is": "deep", "depth_Å": 3.93, "eV_against_the_top_on_the_structures_mesh": -0.59}}}}, "doubts": ["Some of these results are doubtful; see the notes after them."], "notes_on_the_results": {"doubts": ["The shallow state isn't the lowest that was found. A structure with one of the film's atoms moved by over 1.5 Å lies 1.04 eV lower, in rev-vdW-DF2 on the structures' mesh, and such structures weren't sought for themselves."]}, "run_times": ["rev-vdW-DF2 single points on a crystal at several volumes in VASP (3 atoms): 390 s on 16 vCPUs (AMD EPYC).", "RPBE single points on a crystal at several volumes in VASP (3 atoms): 37 s on 16 vCPUs (AMD EPYC).", "BEEF-vdW single points on a crystal at several volumes in VASP (3 atoms): 445 s on 16 vCPUs (AMD EPYC).", "r²SCAN+rVV10 single points on a crystal at several volumes in VASP (3 atoms): 148 s on 16 vCPUs (AMD EPYC).", "a search with the learned potential PET-MAD, 6 runs (48 to 49 atoms): 18 to 3,081 s each on 16 vCPUs (AMD EPYC, Intel Xeon).", "rev-vdW-DF2 relaxation of a slab in VASP, with the learned potential PET-MAD choosing the steps, 18 runs (48 to 49 atoms): 276 to 869 s each on 16 vCPUs (AMD EPYC, Intel Xeon).", "rev-vdW-DF2 single point on a slab in VASP, with Bader's charges by critic2, 8 runs (48 to 49 atoms): 202 to 632 s each on 16 vCPUs (AMD EPYC).", "RPBE, BEEF-vdW and r²SCAN+rVV10 single points on a slab in VASP, 7 runs (48 to 49 atoms): 642 to 2,352 s each on 16 vCPUs (AMD EPYC, Intel Xeon).", "rev-vdW-DF2 test for spin in VASP (48 atoms): 543 s on 16 vCPUs (Intel Xeon).", "rev-vdW-DF2 test for spin, force constants of a guest, and single point without it in VASP, 6 runs (49 atoms): 525 to 1,280 s each on 16 vCPUs (AMD EPYC, Intel Xeon).", "rev-vdW-DF2 search for a saddle in VASP, with the learned potential PET-MAD choosing the steps, 11 runs (49 atoms): 542 to 1,338 s each on 16 vCPUs (AMD EPYC, Intel Xeon).", "rev-vdW-DF2 relaxations from a saddle's two sides in VASP, with the learned potential PET-MAD choosing the steps, 4 runs (49 atoms): 932 to 1,979 s each on 16 vCPUs (AMD EPYC).", "rev-vdW-DF2 band between two minima in VASP, with the learned potential PET-MAD choosing the steps, 3 runs (49 atoms): 667 to 4,557 s each on 32 vCPUs (AMD EPYC).", "rev-vdW-DF2 relaxation of a molecule, and its single points in four functionals, in VASP, 2 runs (2 to 4 atoms): 132 to 462 s each on 16 vCPUs (AMD EPYC)."]}